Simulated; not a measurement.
{"formula": "GeS", "space_group": "Pnma", "property": "the band gap in LAK, TASK, mTASK or HLE17, semilocal stand-ins for a hybrid", "method": {"name": "a meta-GGA made for gaps, starting from the crystal as relaxed in r²SCAN+rVV10", "program": "VASP 6.6.1", "settings": {"functional": "mTASK"}, "run_in": "mTASK", "in_general": "Each meta-GGA is self-consistent on the ground state's structure and magnetic order, without spin–orbit coupling. In our tests against measured gaps, mean errors for s–p semiconductors and wide-gap insulators were: TASK +0.1 and −0.5 eV, mTASK +0.4 and +0.5, LAK −0.2 and −2.4, HLE17 −0.3 and −1.7, and r²SCAN −0.6 and −2.5. All were low for oxides with empty d shells, and TASK averaged −0.7 in oxides and fluorides. VASP gives the levels, and our own scripts find the band edges. Any check in GPAW calls Libxc through a wrapper of our own for LAK and HLE17, and makes some of its PAW files afresh."}, "values": {"band_gap_in_mTASK_in_eV": 1.82, "excess_of_the_least_direct_gap_over_the_band_gap_in_mTASK_in_eV": 0}, "structure": {"cell": {"a": 10.574, "b": 3.604, "c": 4.424}, "sites": [["Ge", "4c", 0.1244, 0.25, 0.1302], ["S", "4c", 0.3476, 0.25, 0.9902]], "relaxed_in": "r²SCAN+rVV10", "starting_structure": "a measured one from the Crystallography Open Database"}, "notes_on_the_results": {"notes": ["Band gap in mTASK, by VASP, on the structure that r²SCAN+rVV10 gave: 1.82 eV, direct, at Γ.", "Band gap in r²SCAN+rVV10 itself, by our DFT code in the ground state: 1.29 eV, direct, at Γ."]}, "run_times": {"this_calculation": ["VASP, mTASK ground state and band-edge search (8 atoms, 60 k-points): 1.9 min on 16 vCPUs (Intel Xeon)."]}}